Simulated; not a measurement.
{"formula": "Eu3Ir4Ge4", "space_group": "I-43m", "property": "magnetic ground state among collinear orders", "method": {"name": "r²SCAN", "program": "dft", "known_error": "On compounds whose moments are Eu's in our tests, it told rightly whether a magnet has a net moment or is an antiferromagnet in 40 of 65, gave a net moment to 25 of the 51 antiferromagnets, and gave moments to all 6 that have no magnetic order. Its competing phases and elements may have used one too. Put on one zero, their energies agreed within 0.13 meV per atom in nine of ten, but about one magnetic run in fifty ended in another state."}, "notes": ["The moments are spins alone, and a site's is that within a sphere whose radius is about 0.4 of its atom's shortest bond.", "The values with spin–orbit coupling rest on a further run, with no atom moved and the spins started along c. All the others leave it out.", "r²SCAN puts Eu's filled 4f levels too high, which narrows the gap of a compound of divalent Eu or closes it, and its volume can be 5% too small.", "r²SCAN can choose the wrong magnetic order in a metal."], "caution": "Some of these results are doubtful; see the notes after them.", "structure": {"cell": {"a": 7.649}, "sites": [["Eu", "6b", 0, 0.5, 0.5], ["Ir", "8c", 0.1324, 0.1324, 0.1324], ["Ge", "8c", 0.3117, 0.3117, 0.3117]], "relaxed_in": "r²SCAN", "starting_structure": "a calculated one from the Materials Project"}, "values": {"magnetic_order": "antiferromagnetic", "kind_of_order_is_decided_in_this_method": false, "net_moment_μB_per_formula_unit": 0.0, "site_moments_μB": {"Eu": [6.76, -6.76]}, "with_spin_orbit": {"sizes_of_spin_moments_μB": {"Eu": 6.71}}, "without_it_on_the_same_k_points": {"sizes_of_spin_moments_μB": {"Eu": 6.76}}, "list_of_orders": [{"order": "the ground state's order (spins opposed in 1/3 of the Eu–Eu pairs at 3.82 Å)", "energy_meV_per_magnetic_atom": -2.7}, {"order": "parallel spins", "energy_meV_per_magnetic_atom": 0}, {"order": "spins opposed in 2/3 of the Eu–Eu pairs at 3.82 Å", "energy_meV_per_magnetic_atom": 3.5}, {"order": "spins opposed in all of the Eu–Eu pairs at 3.82 Å", "energy_meV_per_magnetic_atom": 6.2}]}, "ground_state": {"method": "r²SCAN", "program": "dft", "energy_above_hull_meV_per_atom": 7}, "notes_on_the_results": {"notes": ["By their coarse meshes of k-points, the list's energies can be several meV off.", "The magnetic order is undecided, since the lowest states are too close to rank with confidence. One of them has a net moment of 20.4 μB per formula unit, and the values are for another. Spins are opposed in 1/3 of the Eu–Eu pairs at 3.82 Å and in 2/3 at 5.41 Å. The spins form alternating (100) layers, 3.8 Å apart.", "This is the lowest state found from four collinear starts. The list's distances and energies, per Eu, are from rougher runs with fewer k-points, on the structure relaxed from parallel spins. With the full k-points, and relaxed only where that promised a gain, this state lies 3.8 meV per Eu below parallel spins. Relaxing this order promised next to no gain, so its structure is the one to which the parallel start relaxed.", "Spin–orbit coupling takes the ground state's density of states at the Fermi level from 0.76 to 1.02 per eV per atom. So large a change may come from a sharp peak, and is then unreliable."]}}